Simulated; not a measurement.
{"formula": "La2MgCo2", "space_group": "P4/mbm", "property": "orbital make-up of the electronic states", "method": {"name": "r²SCAN, with Löwdin's projections of the states", "program": "our DFT code", "known_error": "In our tests on 61 crystals, our DFT code and VASP agreed within 0.05 eV on a centre and 1 point on a share nine times in ten, but another choice of orbitals often changes a share by 10 to 60% of itself, and typically moves a centre by 0.1 eV, or by 0.3 for an early metal's d and 0.7 for a metal's p."}, "notes": ["Our DFT code projects the states on free atoms' orbitals, made orthogonal by Löwdin's method, and our own script averages over energy, so counts and shares are approximate.", "A shell's centre is the mean energy of the middle 80% of its filled states, over all its element's atoms, and its marks are the means around their 10% and 90% points. Its count includes its share of the bonds, so a formally empty shell has one too.", "Energies are from the Fermi level, and states are counted down to −12 eV, or −17 for La 5d. A shell may have gaps between its marks, so its centre is a mean and needn't be a level. Weight in a distant band can pull a mark far out, and the centre too.", "Densities of states are of both spins, and are converged to about 5%, except beside narrow peaks and in dips. Those at the Fermi level are averaged over about 0.1 eV, so beside a steep edge they take in its tail.", "The rest of the states lies in shells that aren't named, such as most elements' outer s, or in no orbital, as between the atoms. Most metals' empty p shells aren't projected on, so their neighbours' counts and shares take in part of that weight.", "The d shell of La is wide enough to take in part of the neighbours' states, so its weight in the filled states and at the Fermi level can be too high.", "The f shell of La is empty in the free atom, so its count is mixed in from other states, and its weight in the filled states and at the Fermi level depends much on the projection.", "The remaining notes are on the crystal's structure and ground state.", "r²SCAN puts the magnetic metals Cr, Fe and Co too low in energy beside many of their compounds, so one that has been made can seem unstable, most of all where that element is among its competing phases.", "r²SCAN can give a metal moments that are too large, or that the real one lacks, and can choose the wrong order."], "caution": "The crystal's structure or ground state is in some doubt; see the notes after the results.", "values": {"filled_shells": {"La 5d": {"electrons_per_atom": 2.6, "centre_eV": -1.75, "lower_mark_eV": -3.5, "upper_mark_eV": -0.4}, "La 4f": {"electrons_per_atom": 0.2, "centre_eV": -1.19, "lower_mark_eV": -2.7, "upper_mark_eV": -0.3}, "Co 3d": {"electrons_per_atom": 7.8, "centre_eV": -2.0, "lower_mark_eV": -3.3, "upper_mark_eV": -0.7}}, "states_at_the_fermi_level_per_eV_per_atom": 0.59, "mean_states_per_eV_per_atom_in_ranges_from_the_fermi_level": {"−1.5 to 0 eV": 1.17, "−0.3 to 0 eV": 0.63, "0 to 0.3 eV": 0.87, "0 to 1.5 eV": 0.96}, "shares_at_the_fermi_level_percent": {"La 5d": 38, "Co 3d": 36, "La 4f": 5, "the rest": 21}, "states_at_the_fermi_level_per_eV_per_atom_of_its_element": {"La 5d": 0.56, "La 4f": 0.07, "Co 3d": 0.53}}, "structure": {"cell": {"a": 7.827, "c": 3.915}, "sites": [["La", "4g", 0.1815, 0.6815, 0], ["Mg", "2b", 0, 0, 0.5], ["Co", "4h", 0.3974, 0.8974, 0.5]], "relaxed_in": "r²SCAN", "starting_structure": "a calculated one from the Alexandria database"}, "ground_state": {"method": "r²SCAN", "program": "our DFT code", "energy_above_hull_meV_per_atom": 129, "magnetic_order": "antiferromagnetic"}, "notes_on_the_results": {"notes": ["Within 1.5 eV of the Fermi level the density of states, per eV and atom and averaged over about 0.1 eV, is highest (2.04) at −1.25 eV. It stays above half of that from −2.58 to −0.73 eV, which reaches beyond those 1.5 eV. Within 1.5 eV of the Fermi level it is lowest (0.53) at −0.05 eV.", "The remaining notes are on the crystal's structure and ground state.", "Another structure of this formula, one from Alexandria in space group Cmmm, lies 73 meV per atom below the crystal."]}, "run_times": {"this_property": ["Our DFT code, r²SCAN single point with density of states (10 atoms, 225 k-points, 1,377-point k-mesh for the density of states, spin-polarised): 4.6 min on 16 vCPUs (Intel Xeon)."]}}